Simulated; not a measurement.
{"fragment": "HCO", "formula": "CHO", "covered_by": "CO*, 6 in the cell, or 6.0 a nm²", "face": "Rh(111)", "about": "Part of a network of reactions for the thermal atomic layer deposition of Rh on itself. The slab was cut from the crystal at rev-vdW-DF2's lattice (a = 3.811 Å), and is 6.6 Å thick, with its lowest 50% of atoms held. In rev-vdW-DF2's tests of this slab with Cl, CO and an adatom, a finer k-mesh than the energies' moved an energy of adsorption by up to 0.01 eV (0.6%), a wider cell (where the site was the same) by 0.04 eV (2.1%), and more held layers by 0.06 eV (3.0%), where the percentages are of those energies' mean size. The clean slab has no moment in rev-vdW-DF2, but r²SCAN+rVV10 has a magnetic state that is 3 meV an atom lower, which isn't used.", "method": "Plane-wave PAW DFT in our DFT code. rev-vdW-DF2 made the structures and vibrations, from starts that learned potentials proposed, and r²SCAN+rVV10, optB88-vdW and RPBE are single points on those structures. optB88-vdW is close kin to rev-vdW-DF2, so their agreement shows little. RPBE has no dispersion, so it binds large fragments too weakly, to the slab and to each other. A star marks what is adsorbed. Energies are electronic, with no zero-point energy unless they say so. PET-MAD ran with D3 dispersion. The slab is Rh64, with its lowest 32 atoms held, in a cell of 1.01 nm² by 22.5 Å, with a dipole correction. Its k-mesh is 2×2 shifted for structures and 3×3 shifted for energies, which are extrapolated from a Gaussian smearing of 0.2 eV. Each energy had a search for lower electronic states. rev-vdW-DF2's also tested for a magnet, and the other methods have spin only where it found one. In a bond or a structure the slab's atoms are marked (s) and the layer's (l), and z is from the slab's highest atom under the layer alone. Atoms count as bonded within 1.22 times the sum of their covalent radii plus 0.1 Å, and hollows of different stacking aren't told apart. Wavenumbers are with the slab held still, so by the reduced mass the stretch of a bond to one of its atoms is too low, by up to about half where that atom is much the lighter. The layer is held still too, so the stretch of a heavy atom's bond to one of its light atoms can be several times too low. The layer's copies are spectators, and whatever the equation names is added to them. Every structure has that same count, which stay whole on the slab but are arranged anew, and its energy is taken against the layer alone, as its own search arranged it, which needn't be the lowest way. What is added can squeeze the spectators into the rest of a small cell, which can cost more than on a wide face at this coverage. Only a metal atom that is added, bare or in a complex, may bond to spectators, and not if one of its ligands is their like. Any other bond to one counts as another species, and so as another step. Whether such a layer would form, or last at a process's temperature, isn't tested here.", "the_layer_alone_in_rev-vdW-DF2": {"copies_by_their_bonds": {"C to 3 Rh": 6}}, "known_errors": ["Against 9 binding energies of H, O and small molecules on Ru, Rh and Ir, derived from measurements, the mean absolute error was 0.33 eV (29% of the mean size) in rev-vdW-DF2, 0.49 (43%) in r²SCAN+rVV10, 0.33 (29%) in optB88-vdW and 0.29 (25%) in RPBE. In rev-vdW-DF2, all of them were too strong. RPBE's error is mostly that of NH₃ and two alkanes, which it binds too weakly or not at all. In rev-vdW-DF2, 7 differences between them of over 0.2 eV (0.61 on average) were 25% off, and 100% had the right sign. So rev-vdW-DF2 missed our pass mark (0.2 eV and 25%, with differences under 50% off and 85% right in sign). Trends between faces are barely tested. No measured case had a halogen, a precursor or a large ligand, or was on Mo or a compound.", "That check is of clean faces. Among spectators only two values were checked, water's binding among O on Ru and CO's barrier to burning among O on Rh (with 0.44 of a layer, against the measured 0.5), and the mean absolute error was 0.18 eV (20% of the mean size) in rev-vdW-DF2, 0.33 (37%) in r²SCAN+rVV10, 0.18 (21%) in optB88-vdW and 0.27 (30%) in RPBE. These are too few for a pass.", "A lower arrangement may exist. A fragment that is no step's reactant has seldom had such a start.", "Of 161 random states and tops on covered faces, a search twice as long from another seed found one lower by over 0.1 eV for 29 (18%), by 1.12 eV at most, and only a higher one for 25. It found one for 1 of the 2 that had none.", "In 14 random cases with no spin in the narrower cells, VASP's r²SCAN+rVV10 gave the saddles' heights over their two ends within 0.008 eV of this program's on average (1.0% of their mean size), and 0.04 eV at worst."], "search": "The learned potential PET-MAD relaxed 72 starts, and then 32 changes to the lowest. Some were set aside, as it bonded to a spectator (15 starts); it broke up (5 starts). Another learned potential relaxed the lowest again. DFT relaxed 5 of the proposed structures.", "reaction": "CH4(g) + H2O(g) → HCO* + 2.5 H2(g)", "its_energy_eV": {"covered": {"rev-vdW-DF2": 1.19, "r²SCAN+rVV10": 1.27, "optB88-vdW": 1.15, "RPBE": 2.01, "range": "0.86 eV, 61% of their mean size (0.12 eV without RPBE)", "signs": "agree"}, "clean": {"rev-vdW-DF2": 1.21, "r²SCAN+rVV10": 1.28, "optB88-vdW": 1.18, "RPBE": 1.91}}, "rise_from_the_clean_face_eV": {"rev-vdW-DF2": -0.01, "r²SCAN+rVV10": -0.01, "optB88-vdW": -0.03, "RPBE": 0.1, "range": "0.13 eV, of values near zero (0.02 eV without RPBE)", "signs": "too near zero to tell"}, "in_rev-vdW-DF2": {"bonded": "C to 2 Rh; O to 1 Rh", "bonded_on_the_clean_face": "C to 2 Rh; O to 1 Rh", "bonds_to_the_slab_Å": {"C1–Rh(s)": [2.13, 2.13], "O3–Rh(s)": [2.08]}, "own_bonds_Å": {"C1–H2": 1.11, "C1–O3": 1.28}, "bader_charge_e": -0.24, "bader_charges_e": {"C1": 0.58, "H2": 0.13, "O3": -0.96}, "work_function_eV": {"the_layer_alone": 6.9, "with_it": 6.79}, "wavenumbers_cm-1": "182 205 262 354 534 788 1183 1298 2917", "to_the_nearest_spectators_Å": ["C1–C(l) 2.99", "C1–C(l) 2.99", "O3–C(l) 3.47"], "structure_Å": "C1 0.00 0.00 1.60; H2 0.60 -0.35 2.46; O3 -1.08 0.62 1.86; Rh(s) 1.07 0.91 0.00; Rh(s) -0.25 -1.38 0.00; Rh(s) -1.62 0.94 -0.12; C(l) 2.45 1.70 1.38; C(l) -0.25 -2.97 1.38; C(l) -1.62 4.01 1.33"}, "doubts": ["Some of these results are doubtful; see the notes after them."], "notes_on_the_results": {"doubts": ["In rev-vdW-DF2 1 of 3 starts of HCO* on the clean face didn't stay as they were. The lowest of those became CO* + H*, 1.05 eV below the given state, which may be short-lived."]}, "run_times": ["a search for a fragment's layers with the learned potential PET-MAD (104 atoms): 1,546 s on 16 vCPUs (AMD EPYC).", "anneals by molecular dynamics, and relaxations with a learned potential, and not DFT (76 atoms): 81 s on one shared H100.", "relaxations with a learned potential, and not DFT, 2 runs (76 to 79 atoms): 2 s each on one shared H100.", "rev-vdW-DF2 relaxation of a slab in our DFT code, 9 runs (76 to 79 atoms): 43 to 228 s each on 16 vCPUs (AMD EPYC, Intel Xeon).", "rev-vdW-DF2 single point on a slab in our DFT code, with a search for lower electronic states, 5 runs (76 to 79 atoms): 33 to 480 s each on 16 vCPUs (AMD EPYC, Intel Xeon).", "a search for a fragment's poses with the learned potential PET-MAD (67 atoms): 134 s on 16 vCPUs (AMD EPYC).", "a search for a fragment's poses among spectators with the learned potential PET-MAD (79 atoms): 631 s on 16 vCPUs (Intel Xeon).", "r²SCAN+rVV10 single point on a slab in our DFT code, with a search for lower electronic states, 2 runs (76 to 79 atoms): 166 to 191 s each on 16 vCPUs (AMD EPYC).", "optB88-vdW single point on a slab in our DFT code, with a search for lower electronic states, 2 runs (76 to 79 atoms): 56 to 86 s each on 16 vCPUs (AMD EPYC).", "RPBE single point on a slab in our DFT code, with a search for lower electronic states, 2 runs (76 to 79 atoms): 45 to 47 s each on 16 vCPUs (AMD EPYC, Intel Xeon).", "rev-vdW-DF2 force constants of an adsorbate by finite differences in our DFT code (79 atoms): 268 s on 16 vCPUs (AMD EPYC)."]}